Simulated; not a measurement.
{"step": "AlHI* → AlH* + I*", "face": "NiAl(100)", "about": "Part of a network of reactions for the thermal atomic layer deposition of NiAl on itself. The slab was cut from the crystal at rev-vdW-DF2's lattice (a = 2.881 Å), and is 8.6 Å thick, with its lowest 57% of atoms held and Al outermost. In rev-vdW-DF2 its surface energy is 26% above that of the lowest face that was tried, (110), at chemical potentials midway between those of the film's equilibria with its two neighbouring solids. In rev-vdW-DF2's tests of this slab with Cl, CO and an adatom, a finer k-mesh than the energies' moved an energy of adsorption by up to 0.02 eV (1.4%), a wider cell (where the site was the same) by 0.007 eV (0.4%), and more held layers by 0.03 eV (1.9%), where the percentages are of those energies' mean size.", "method": "Plane-wave PAW DFT in our DFT code. rev-vdW-DF2 made the structures and vibrations, from starts that learned potentials proposed, and r²SCAN+rVV10, optB88-vdW and RPBE are single points on those structures. optB88-vdW is close kin to rev-vdW-DF2, so their agreement shows little, and RPBE has no dispersion, so it binds large fragments too weakly. A star marks what is adsorbed. Each fragment is alone in its cell on a clean face, where a film that grows is crowded and rough. Energies are electronic, with no zero-point energy unless they say so. The slab is Al48Ni36, with its lowest 48 atoms held, in a cell of 1.00 nm² by 25 Å, with a dipole correction. Its k-mesh is 2×2 shifted for structures and 3×3 shifted for energies, which are extrapolated from a Gaussian smearing of 0.2 eV. Each energy had a search for lower electronic states. rev-vdW-DF2's also tested for a magnet, and the other methods have spin only where it found one. Wavenumbers are with the slab held still, so by the reduced mass the stretch of a bond to one of its atoms is too low, by up to about half where that atom is much the lighter. Reactants and products are each at their lowest found, and apart, from runs that aren't among those timed here. Atoms count as bonded within 1.22 times the sum of their covalent radii plus 0.1 Å, and hollows of different stacking aren't told apart.", "search": "The learned potential PET-MAD began 18 scans and 40 guesses with the bonds half made, and refined the lowest, which it also tried at 24 other places. Another learned potential climbed from 32 copies of the lowest tops. DFT tried 3 of the lowest paths, and a lower one may exist. Moves between sites and conformers are taken to be faster than the step. One calculator jumped between all these structures, which is the likely cause of any warning on its trajectory's energy.", "known_errors": ["Against 15 barriers of small molecules on Ru, Rh, Ir and NiAl, derived from measurements (three are those of functionals that match molecular beams, one of them RPBE), the mean absolute error was 0.41 eV (46% of the mean size) in rev-vdW-DF2, 0.50 (55%) in r²SCAN+rVV10, 0.35 (39%) in optB88-vdW and 0.16 (18%) in RPBE. On average rev-vdW-DF2 put the 7 from the gas 0.56 eV (77%) too low, the 5 splittings on the surface 0.29 eV (31%) too low and the 3 recombinations 0.28 eV (22%) too high. In rev-vdW-DF2, 29 differences between them of over 0.2 eV (0.87 on average) were 58% off, and 86% had the right sign. So rev-vdW-DF2 missed our pass mark (0.2 eV and 25%, with differences under 50% off and 85% right in sign). RPBE met it. Trends between faces are barely tested. No measured case had a halogen, a precursor or a large ligand, or was on Mo or a silicide.", "In all 26 whole reactions that were checked against tabulated enthalpies (of metal halides, carbonyls and RuO₄), all four methods put the way from the gaseous precursor to the film too far uphill, by a mean 1.6 to 1.9 eV a molecule (47% to 57% of the mean size). Their spread doesn't show this error, and how it's shared among the steps is unknown.", "A random 162 steps were searched again on PET-MAD alone, about three times as hard and from another seed. In rev-vdW-DF2 its top was over 0.1 eV lower (about 14% of a typical barrier) in 24, and that much higher in 11. Only 10 of the lower ones were converged saddles that lead to the products, and those were at most 0.5 eV lower.", "As a test of the program alone, VASP made r²SCAN+rVV10 single points on the same structures for 1099 steps of smaller fragments without spin. Its barriers differed from our DFT code's by a mean 0.004 eV (0.6% of their mean size), and by at most 0.03."], "outcome": "The top is a saddle that was converged on DFT's forces, with a negative curvature along its mode. DFT relaxations from its two sides gave the structures before and after it. Those could stop at 0.05 eV/Å, so either may be a shelf and no true minimum.", "top_above_the_reactants_eV": {"rev-vdW-DF2": 0.11, "r²SCAN+rVV10": 0.2, "optB88-vdW": 0.15, "RPBE": 0.44, "range": "0.33 eV, 147% of their mean size (0.09 eV without RPBE)"}, "reaction_energy_eV": {"rev-vdW-DF2": -0.52, "r²SCAN+rVV10": -0.5, "optB88-vdW": -0.53, "RPBE": -0.4, "range": "0.13 eV, 27% of their mean size (0.03 eV without RPBE)", "signs": "agree"}, "rates": {"about": "By transition-state theory, at kT/h over the highest in free energy of the top and the two sides, with no tunnelling, diffusion or count of equivalent paths. Where two fragments meet, a constant is per site, and is to be multiplied by both coverages. The adsorbate's atoms vibrate harmonically on a rigid slab, with imaginary modes and those under 50 cm⁻¹ raised to that, which understates the entropy of what is loosely bound.", "°C": [200, 300, 400], "forward": {"rev-vdW-DF2_zero_point_change_to_the_top_eV": -0.01, "rev-vdW-DF2_prefactor_over_the_top_at_300_°C_per_s": "1.3e+12", "log10_rate_constant_per_s": {"rev-vdW-DF2": [11.1, 11.3, 11.4], "r²SCAN+rVV10": [10.1, 10.5, 10.7], "optB88-vdW": [10.7, 10.9, 11.1], "RPBE": [7.6, 8.4, 9.0], "range": [3.5, 2.9, 2.4], "range_without_RPBE": [1.0, 0.8, 0.7]}}, "backward": {"rev-vdW-DF2_zero_point_change_to_the_top_eV": 0.01, "rev-vdW-DF2_prefactor_over_the_top_at_300_°C_per_s": "1.1e+12", "log10_rate_constant_per_s": {"rev-vdW-DF2": [5.2, 6.4, 7.2], "r²SCAN+rVV10": [4.5, 5.8, 6.7], "optB88-vdW": [4.8, 6.0, 6.9], "RPBE": [3.0, 4.6, 5.7], "range": [2.2, 1.8, 1.5], "range_without_RPBE": [0.7, 0.6, 0.5]}}}, "in_rev-vdW-DF2": {"apart": {"AlHI*": "Al to 4 Al; H to 1 Al", "AlH*": "Al to 4 Al", "I*": "I to 2 Al"}, "along_the_path": {"before": {"eV_against_the_top_on_the_structures_mesh": -0.04, "parting_Al1–I3_Å": 2.82, "bonded": "Al to 4 Al; H to 1 Al; I to 1 Al"}, "top": {"eV_against_the_top_on_the_structures_mesh": 0.0, "parting_Al1–I3_Å": 3.24, "bonded": "Al to 4 Al; H to 1 Al; I to 1 Al"}, "after": {"eV_against_the_top_on_the_structures_mesh": -0.32, "parting_Al1–I3_Å": 5.11, "bonded": "Al to 4 Al; H to 1 Al; I to 1 Al"}}, "at_the_top": {"bonds_to_the_slab_Å": {"Al1–Al(s)": [2.57, 2.64, 2.81, 2.95], "H2–Al(s)": [1.72], "I3–Al(s)": [2.72]}, "own_bonds_Å": {"Al1–H2": 1.8, "Al1–I3": 3.24}, "bader_charge_e": -1.03, "bader_charges_e": {"Al1": 0.48, "H2": -0.84, "I3": -0.67}, "work_function_eV": {"clean": 4.22, "with_it": 4.36}, "largest_move_of_a_slab_atom_Å": 0.19, "wavenumbers_cm-1": "30i 35 99 143 197 203 582 1041 1271", "structure_Å": "Al1 0.00 0.00 1.77; H2 -0.64 1.68 1.69; I3 -3.14 -0.13 2.55; Al(s) 1.86 0.48 0.06; Al(s) -2.31 -0.39 -0.02; Al(s) 0.04 -2.02 0.07; Al(s) -0.72 2.07 0.02"}}, "run_times": ["a search for a fragment's poses with the learned potential PET-MAD (87 atoms): 203 s on 16 vCPUs (Intel Xeon).", "a search for a step's saddles with the learned potential PET-MAD (87 atoms): 546 s on 16 vCPUs (AMD EPYC).", "rev-vdW-DF2 search for a saddle and its ends in our DFT code, with the learned potential PET-MAD choosing the steps, 2 runs (87 atoms): 294 to 360 s each on 16 vCPUs (AMD EPYC, Intel Xeon).", "rev-vdW-DF2 relaxation of a slab in our DFT code (84 atoms): 53 s on 16 vCPUs (Intel Xeon).", "rev-vdW-DF2 single point on a slab in our DFT code, with a search for lower electronic states, 3 runs (84 to 87 atoms): 25 to 516 s each on 16 vCPUs (AMD EPYC, Intel Xeon).", "r²SCAN+rVV10 single point on a slab in our DFT code, with a search for lower electronic states, 2 runs (84 to 87 atoms): 163 to 214 s each on 16 vCPUs (AMD EPYC, Intel Xeon).", "optB88-vdW single point on a slab in our DFT code, with a search for lower electronic states, 2 runs (84 to 87 atoms): 37 to 79 s each on 16 vCPUs (AMD EPYC, Intel Xeon).", "RPBE single point on a slab in our DFT code, with a search for lower electronic states, 2 runs (84 to 87 atoms): 58 to 92 s each on 16 vCPUs (Intel Xeon).", "searches for saddles and their ends with a learned potential, and not DFT (87 atoms): 8 s on one shared H100.", "rev-vdW-DF2 force constants of an adsorbate by finite differences in our DFT code (87 atoms): 692 s on 16 vCPUs (Intel Xeon)."]}